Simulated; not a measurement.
{"formula": "SrMg2Ti2O7", "space_group": "Imm2", "property": "elastic stiffness", "method": {"name": "r²SCAN, from the stresses under small strains with the atoms relaxed, at 0 K", "program": "dft", "known_error": "In our tests of r²SCAN on semiconductors and insulators without moments, the bulk modulus was typically 6% from the measured one (167 crystals), and the shear modulus 4%, mostly too high (57)."}, "notes": ["The remaining notes are on the crystal's structure and ground state.", "The gap in r²SCAN is typically 20 to 30% too narrow, by our tests."], "caution": "Some of these results are doubtful; see the notes after them.", "structure": {"cell": {"a": 3.959, "b": 16.518, "c": 4.071}, "sites": [["Sr", "2a", 0, 0, 0], ["Mg", "4d", 0, 0.2502, 0.4616], ["Ti", "4d", 0, 0.3859, 1.0019], ["O", "2b", 0, 0.5, 0.9427], ["O", "4d", 0, 0.1177, 0.459], ["O", "4d", 0, 0.2671, 0.9584], ["O", "4d", 0, 0.3834, 0.4473]], "relaxed_in": "r²SCAN", "starting_structure": "a calculated one from the Alexandria database"}, "values": {"bulk_modulus_GPa": null, "shear_modulus_GPa": null, "young_modulus_GPa": null, "poisson_ratio": null, "elastically_stable": null, "elastic_constants_GPa": null, "density_g_per_cm3": 4.29}, "ground_state": {"method": "r²SCAN", "program": "dft", "energy_above_hull_meV_per_atom": 39, "magnetic_order": "none"}, "notes_on_the_results": {"notes": ["Two cells with opposite strains lie on average 0.99 meV per atom lower than they would if their stress were linear in the strain, so the stresses give no reliable elastic constants. That happens where the structure is a shallow saddle at 0 K, so that a small strain of either sign tips its atoms off their places.", "A linear fit to the stresses all the same gives, in GPa, C₁₁ = 315, C₁₂ = 103, C₁₃ = 105, C₂₂ = 250, C₂₃ = 90.9, C₃₃ = 152, C₄₄ = 102, C₅₅ = 86.3, C₆₆ = 88.6 (atoms relaxed under strains of about 1%, x along a and y in the plane of a and b). Hill's mean of those gives a bulk modulus of 139 GPa and a shear modulus of 79.3 GPa. These numbers may be far off, and don't count as results."]}, "run_times": {"this_property": ["r²SCAN relaxation in a fixed cell for the elastic constants, 6 runs (12 atoms, 128 k-points): from 11 s (5 steps) to 19 s (7 steps) on 16 vCPUs (AMD EPYC), summing to 93 s.", "r²SCAN relaxation in a fixed cell for the elastic constants (12 atoms, 128 k-points, 1 step): 15 s on 4 vCPUs (AMD EPYC).", "Together these used 26 vCPU-minutes."]}}